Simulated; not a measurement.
{"formula": "RbLiHfS3", "space_group": "Cmcm", "property": "point defect", "of": {"defect": "Hf on Li's site"}, "method": {"name": "HSE06 supercell at one k-point, with the atoms held where r²SCAN left them after a search in PBEsol, and corrected for its size", "program": "VASP 6.6.1, with our DFT code for the band gap and the permittivities, and pydefect 0.10.1 for the correction"}, "notes": ["Charges from +3 to +1 were calculated, in a supercell of 60 atoms whose images lie 10.0 Å apart. There, at one mean-value k-point, away from Γ, VASP relaxed ten defect structures with PBEsol, and then, with r²SCAN, the best at each charge that the defect held. A relaxation stops, often at its first step in the second functional, once it is predicted to gain under 4 meV more in the first or 8 meV in the second, and that gain is counted. One that runs out of steps may have up to 50 meV left. The size correction (after Kumagai and Oba) uses a static permittivity of 7 to 42 by axis.", "Where Hf has a partly filled d or f shell, its levels are less sure, since its structures and spins come from semilocal functionals, and a hybrid too can misplace such a shell.", "Each charge's spin was chosen at a k-point that splits degenerate levels, and in PBEsol unless another came close there, so a higher one may be the true one. Only the nearest neighbours are listed, so longer bonds may be left out.", "The remaining notes are on the crystal's structure and ground state.", "The gap in r²SCAN is typically 20 to 30% too narrow, by our tests."], "caution": "Some of these results are doubtful; see the notes after them.", "structure": {"cell": {"a": 3.789, "b": 14.504, "c": 9.967}, "sites": [["Rb", "4c", 0, 0.2624, 0.25], ["Li", "4c", 0, 0.5432, 0.25], ["Hf", "4a", 0, 0, 0], ["S", "4c", 0, 0.9517, 0.25], ["S", "8f", 0, 0.3837, 0.5433]], "relaxed_in": "r²SCAN", "starting_structure": "a calculated one, made by putting other elements into a structure from the Materials Project or the Crystallography Open Database and relaxing it with the learned potential PET-OMat"}, "values": {"host_band_gap_eV": 2.51, "stable_charges": [3, 2, 1, 0], "further_charges_may_be_stable": true, "transition_levels": [{"charges": "+3/+2", "above_valence_band_eV": 1.9, "below_conduction_band_eV": 0.61}, {"charges": "+2/+1", "above_valence_band_eV": 2.05, "below_conduction_band_eV": 0.47}, {"charges": "+1/0", "above_valence_band_eV": null, "below_conduction_band_eV": null}]}, "ground_state": {"method": "r²SCAN", "program": "our DFT code", "energy_above_hull_meV_per_atom": 6, "magnetic_order": "none"}, "notes_on_the_results": {"notes": ["VASP then ran HSE06 on four of the defect's structures and on the perfect cell, with the atoms held. Those are the states that were stable in r²SCAN or might become so, with any other spin that lay lowest in PBEsol but that neither of the two could hold, and the hybrid hasn't tested any other charge. The valence-band top is the perfect cell's highest level, moved by r²SCAN's step from its k-point to the true top, and the gap of 2.5 eV is HSE06's by our DFT code. These values leave out spin–orbit coupling, which narrows the ground state's gap by 0.02 eV.", "As the Fermi level rises through the gap, the defect's charge goes from +3 to +2, then +1, then 0. (+3/+2) lies 1.90 eV above the valence-band top and 0.61 eV below the conduction-band bottom. (+2/+1) lies 2.05 eV above the valence-band top and 0.47 eV below the conduction-band bottom. (+1/0) isn't settled: at a charge of 0, its electron might trap itself in so polar a crystal, and no distortion that would trap it was calculated. It isn't known whether the defect can turn negative.", "Counting from the valence-band top, the study from r²SCAN's energies, in the same gap, has (+3/+2) at 1.72 eV; (+2/+1) unsettled at 2.18 eV; (+1/0) not settled. That study's energy at a charge of +2 isn't plain r²SCAN's, whose self-interaction tends to spread a carrier. The trapped electron's energy is taken from its orbital, as calculated in the same structure without that carrier. Not all of that study's levels are settled.", "At a charge of +3, it has 4 S at 2.37 Å, where Li had 4 S at 2.32 Å, and lies 0.3 Å off the site. At a charge of +2, with one unpaired electron and 64% of the atoms' spin on three Hf, it has 4 S at 2.39 Å, where Li had 4 S at 2.32 Å, and lies 0.3 Å off the site. At a charge of +1, it has 4 S at 2.40 to 2.48 Å, where Li had 4 S at 2.32 Å, and lies 0.4 Å off the site.", "With self-interaction taken out, the study in r²SCAN traps an electron 0.80 eV from the conduction-band bottom, at a charge of +2. Methods can differ by half an eV or more on such a carrier, even on one structure.", "The charge +2 is stable by only 0.07 eV, which is within this method's error, so it may not be stable at all. HSE06 often makes so wide a gap too narrow, by a few tenths of an eV or, in the widest, by over 2 eV, so levels may lie further from one edge or both than is given, and one just inside the true gap may be missed.", "Another form of this crystal is 2 meV per atom lower, so this one may be unstable to a distortion that this supercell can't hold."], "on_the_method": {"known_error": "This sort of defect wasn't checked systematically, but donors' levels deeper than 0.1 eV were 0.3 eV from measured ones on average, and anion vacancies' 0.5 eV."}}, "run_times": {"this_property": ["Our DFT code, r²SCAN single point (12 atoms, 48 k-points): 9 s on 4 vCPUs (AMD EPYC).", "Our DFT code, HSE06 single point with band energies (12 atoms, 48 k-points, bands at 3 k-points): 77 s on 16 vCPUs (AMD EPYC).", "Our DFT code, r²SCAN single point with band energies (12 atoms, 80 k-points, bands at 4 k-points): 11 s on 4 vCPUs (AMD EPYC).", "Our DFT code, r²SCAN DFPT Γ-point phonons, permittivity and Born charges with their ground state (12 atoms, 81 k-points, 375-point k-mesh for the density and further k-points of its own for the field's response): 87 s on 16 vCPUs (AMD EPYC).", "pydefect, finite-size charge corrections, 22 runs: 2 to 7 s each on 4 vCPUs (Intel Xeon), summing to 63 s.", "Its runs, timed or not, include those on the perfect crystal, and the semilocal search for the defect's structures."]}}